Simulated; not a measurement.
{"formula": "BaAlSi5O2N7", "space_group": "P1", "property": "large polarons", "method": {"name": "r²SCAN, by Fröhlich's model and Feynman's solution of it, from the band masses, the Born charges and the vibrations at Γ", "program": "dft", "known_error": "In our tests on six simple semiconductors and halides, the electrons' coupling lay within 20% of the value that follows from measurements in five (listed by Devreese, arXiv:cond-mat/0004497) and was half of it in CuCl (whose measured phonon we took from memory), and holes, edges of d or f bands and compounds of Pb, Bi or Po weren't tested."}, "notes": ["Masses are in electron masses, at the polar phonons' energy from each band edge, and α is the Fröhlich coupling. The model leaves out short-range forces, which can trap a carrier whatever its α.", "Here k is in the reciprocal vectors of the cell that is given.", "The remaining notes are on the crystal's structure and ground state.", "The gap in r²SCAN is typically 20 to 30% too narrow, by our tests."], "caution": "Some of these results are doubtful; see the notes after them.", "values": {"electron_frohlich_coupling": 2.66, "electron_polaron_binding_meV": 130, "electron_polaron_mass_m_e": 0.98, "hole_frohlich_coupling": 4.95, "hole_polaron_binding_meV": 252, "hole_polaron_mass_m_e": 7.6, "mean_longitudinal_polar_phonon_meV": 47}, "structure": {"cell": {"a": 4.897, "b": 6.78, "c": 6.821, "alpha": 74.51, "beta": 69.67, "gamma": 69.05}, "sites": [["Ba", "1a", 0, 0, 0], ["Al", "1a", 0.6222, 0.5063, 0.1564], ["Si", "1a", 0.1222, 0.3089, 0.3432], ["Si", "1a", 0.2879, 0.8325, 0.4861], ["Si", "1a", 0.3041, 0.4394, 0.8636], ["Si", "1a", 0.6166, 0.1175, 0.5443], ["Si", "1a", 0.792, 0.632, 0.6676], ["O", "1a", 0.4166, 0.7503, 0.2563], ["O", "1a", 0.8739, 0.4753, 0.4996], ["N", "1a", 0.0155, 0.0753, 0.4591], ["N", "1a", 0.0393, 0.4202, 0.1075], ["N", "1a", 0.115, 0.6594, 0.6928], ["N", "1a", 0.4388, 0.1998, 0.7807], ["N", "1a", 0.4883, 0.2759, 0.3293], ["N", "1a", 0.5721, 0.5298, 0.8965], ["N", "1a", 0.5716, 0.8688, 0.5577]], "relaxed_in": "r²SCAN", "starting_structure": "a calculated one from the Materials Project"}, "ground_state": {"method": "r²SCAN", "program": "dft", "energy_above_hull_meV_per_atom": 0, "magnetic_order": "none"}, "notes_on_the_results": {"notes": ["ε∞ is 3.76 and ε₀ is 12.3, and 1/ε∞ − 1/ε₀, as a mean over directions, is 0.185. The longitudinal polar modes that screen most lie between 11 and 142 meV. One mean stands for them only roughly.", "Electrons, at Γ: the conductivity mass is 0.56, and α uses ⟨√m⟩² = 0.54. Summed over the polar modes, α is 2.66, and with a mean phonon of 47 meV the length √(ħ/2mω) is 12.3 Å. The polaron is bound by 130 meV, and its mass is 0.98.", "Holes, at the zone-boundary point k = (0, 0.5, 0.5): the conductivity mass is 1.8, and α uses ⟨√m⟩² = 1.9. Summed over the polar modes, α is 4.95, and with a mean phonon of 47 meV the length √(ħ/2mω) is 6.6 Å. The polaron is bound by 252 meV, and its mass is 7.6. By direction and band, the masses run from about 1.2 to 4.0 or more, so one mass stands for them only roughly.", "Each band within 0.12 eV of an edge is calculated out to 0.4 Å⁻¹ from it, and interpolated smoothly between the calculated directions. The conductivity mass is from the carriers' mean squared speed in those bands, by Boltzmann's weights. Their kT is set to two fifths of the phonons' energy, so that a parabolic band's current would be carried at that energy.", "For the coupling and the range of masses, a band is taken as a parabola in each direction, which understates α and the polaron's mass where it flattens further out. Where it doesn't reach the phonons' energy, the parabola is fitted where it comes nearest to that, and is rough. In the coupling, a split-off band counts by its Boltzmann factor at 300 K, or is left out if it's over 0.04 eV away and flat in some direction. A polaron's mass is the conductivity mass times the factor that Feynman's whole solution gives for the ellipsoid that best fits its band."]}, "run_times": {"this_property": ["r²SCAN DFPT Γ-point phonons, permittivity and Born charges with their ground state (16 atoms, 60 k-points, further k-points of its own for the field's response): 38 s on 16 vCPUs (AMD EPYC).", "r²SCAN single point with band energies, 2 runs (16 atoms, 60 k-points, bands at 189 k-points): 13 to 14 s each on 16 vCPUs (AMD EPYC).", "Together these used 17 vCPU-minutes."]}}